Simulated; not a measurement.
{"formula": "NH4BAsO4F", "space_group": "Cc", "property": "second-order optical susceptibility", "method": {"name": "r²SCAN perturbation theory to third order, for the electrons at low frequency with the ions held, on the structure from r²SCAN+rVV10", "program": "The DFT code, with our own scripts for the figures over directions", "known_error": "In our tests on 17 crystals with gaps over 1.5 eV in r²SCAN, a main entry was typically 15% from the one measured with infrared light and at worst 3 times it, in NaNO₂, and small entries were far rougher."}, "notes": ["The response has local fields but no excitons, and keeps r²SCAN's own gap, which is about 5.5 eV on its k-mesh, though a mesh can miss the band edges.", "d is half of χ⁽²⁾, in Voigt's notation with x, y and z along a, b and c. Symmetry, and Kleinman's at low frequency, gives the entries that aren't listed, and all change sign in the inverted crystal.", "A powder's d is Kurtz and Perry's root mean square over orientations, which ignores phase matching. The largest d is a size, without its sign.", "Miller's ratio is the powder's d over the cube of the mean linear susceptibility.", "The groups that contain hydrogen are held in one orientation here. In a real crystal such groups often turn or are disordered, which can average their share of the effect away.", "The remaining notes are on the crystal's structure and ground state.", "The gap in r²SCAN+rVV10 is typically 20 to 30% too narrow, by our tests."], "values": {"powder_d_pm_per_V": 1.19, "largest_d_with_pump_and_harmonic_polarised_alike_pm_per_V": 1.88, "light_polarised_for_that_d": "at θ = 75° from z and φ = 126° from x", "d_pm_per_V": {"d12": 1.3, "d32": -0.8, "d13": -0.74, "d31": -0.56, "d11": 0.48, "d33": -0.26}, "refractive_indices_for_light_polarised": {"at θ = 13° from z and φ = 0° from x": 1.569, "at θ = 77° from z and φ = 180° from x": 1.592, "along b": 1.605}, "miller_ratio_pm_per_V": 0.334}, "structure": {"cell": {"a": 4.404, "b": 8.079, "c": 12.468, "beta": 90.15}, "sites": [["N", "4a", 0, 0.1487, 0], ["H", "4a", 0.0365, 0.1545, 0.0807], ["H", "4a", 0.1773, 0.0856, -0.0357], ["H", "4a", 0.302, 0.4137, 0.4836], ["H", "4a", 0.487, 0.2334, 0.468], ["B", "4a", 0.1101, 0.16, 0.6948], ["As", "4a", 0.103, 0.4826, 0.7777], ["O", "4a", 0.2764, 0.3104, 0.7271], ["O", "4a", 0.3341, 0.0264, 0.6831], ["O", "4a", 0.3821, 0.3714, 0.2774], ["O", "4a", 0.4837, 0.0305, 0.4025], ["F", "4a", 0.4752, 0.3223, 0.0936]], "relaxed_in": "r²SCAN+rVV10", "starting_structure": "a measured one from the Crystallography Open Database"}, "ground_state": {"method": "r²SCAN+rVV10", "program": "dft", "energy_above_hull_meV_per_atom": 20, "magnetic_order": "none"}, "run_times": {"this_property": ["r²SCAN DFPT Raman tensors and χ⁽²⁾ with their ground state (24 atoms, 12 k-points, 54-point k-mesh for the density and further k-points of its own for the field's response): 84 s on 16 vCPUs (Intel Xeon)."]}}